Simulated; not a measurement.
{"formula": "NdAgPb", "space_group": "P6_3mc", "property": "electric field gradients and quadrupole couplings", "method": {"name": "r²SCAN", "program": "our DFT code", "known_error": "In our tests on 74 crystals, 83 quadrupole couplings of various elements lay typically 10% from the measured ones, and within 25% four times in five, though small ones can be far off."}, "notes": ["The gradients are for atoms at rest. Vzz is the tensor's principal value of largest size.", "Spin–orbit coupling is left out, which can move the gradients at and beside Pb. In our tests it moved some heavy elements' by next to nothing, and Bi's in Bi₂Se₃ by over half.", "We haven't compared a gradient at Pb with measurement, so the known error doesn't cover it.", "In our tests on five metals of lanthanides with 4f in the core, each relaxed in both codes, our DFT code's and VASP's gradients at atoms other than the lanthanide and Pt differed by up to a quarter, and small ones and their asymmetries by more.", "The remaining notes are on the crystal's structure and ground state.", "Nd is calculated as trivalent, with its 4f electrons held in the core, so their moment and levels are left out. Its PAW file is pslibrary's, regenerated with an added f projector that was set by agreement with VASP.", "The ground state's values with spin–orbit coupling are our DFT code's without it, plus the changes that VASP finds in r²SCAN, since our DFT code can't add it with our PAW files that hold 4f electrons in the core."], "caution": "Some of these results are doubtful; see the notes after them.", "values": {"sites": {"Nd": {"Vzz_1e21_V_per_m2": null}, "Ag": {"Vzz_1e21_V_per_m2": 2.32, "asymmetry": 0.0, "Vzz_axis": "along c (towards a neighbouring Pb)"}, "Pb": {"Vzz_1e21_V_per_m2": 13.3, "asymmetry": 0.0}}}, "structure": {"cell": {"a": 4.853, "c": 7.733}, "sites": [["Nd", "2a", 0, 0, 0], ["Ag", "2b", "1/3", "2/3", 0.1899], ["Pb", "2b", "1/3", "2/3", 0.7815]], "relaxed_in": "r²SCAN", "starting_structure": "a calculated one from the Materials Project"}, "ground_state": {"method": "r²SCAN", "program": "our DFT code", "energy_above_hull_meV_per_atom": 0, "magnetic_order_without_4f_moments": "none"}, "notes_on_the_results": {"notes": ["In 10²¹ V/m², Vzz comes out as −2.32 (asymmetry 0.00) at Nd. That isn't given as a value, since the 4f electrons are frozen as a round shell, which leaves out their own gradient.", "By Löwdin's projections, Ag's d orbitals hold 9.77 electrons, and dxy + dx²−y² − (dxz + dyz)/2 − dz² is −0.04, with z along the axis of Vzz. These counts move charge from anions to cations, so they compare only between sites with like neighbours, and to about 0.03 electron. A positive imbalance makes Vzz more positive, but uneven p orbitals, which aren't counted, often outweigh it.", "At Pb, a coarser mesh of k-points may change the gradient by up to a quarter, or by 0.04 × 10²¹ V/m² where it is small."]}, "run_times": {"this_property": ["Our DFT code, r²SCAN single point with electric field gradients (6 atoms, 3,179 k-points): 14 s on 16 vCPUs (AMD EPYC).", "Our DFT code, r²SCAN single point with electric field gradients (6 atoms, 1,521 k-points): 28 s on 4 vCPUs (AMD EPYC).", "Our DFT code, r²SCAN single point (6 atoms, 700 k-points): 19 s on 4 vCPUs (AMD EPYC).", "Together these used 6.9 vCPU-minutes."]}}